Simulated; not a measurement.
{"formula": "Cs2AgCaBr5", "space_group": "Cmc2_1", "property": "electric field gradients and quadrupole couplings", "method": {"name": "r²SCAN+rVV10", "program": "dft", "known_error": "In our tests on 74 crystals, 83 quadrupole couplings of various elements lay typically 10% from the measured ones, and within 25% four times in five, though small ones can be far off."}, "notes": ["The gradients are for atoms at rest. Vzz is the tensor's principal value of largest size. A coupling is the size of eQVzz/h, for the isotope's tabulated quadrupole moment Q (Stone, IAEA, INDC(NDS)-0833, 2021). A site's number counts its element's sites in the structure's order.", "The remaining notes are on the crystal's structure and ground state.", "r²SCAN+rVV10 puts Cu's and Ag's filled d levels too high, so such a compound's gap is typically 1 to 2 eV too narrow, and can close."], "structure": {"cell": {"a": 4.457, "b": 20.186, "c": 14.309}, "sites": [["Cs", "4a", 0, 0.113, 0], ["Cs", "4a", 0, 0.1319, 0.3741], ["Ag", "4a", 0, 0.4502, 0.2391], ["Ca", "4a", 0, 0.2017, 0.6727], ["Br", "4a", 0, 0.0587, 0.6358], ["Br", "4a", 0, 0.2904, 0.0406], ["Br", "4a", 0, 0.3108, 0.309], ["Br", "4a", 0, 0.3416, 0.6846], ["Br", "4a", 0, 0.5022, 0.4047]], "relaxed_in": "r²SCAN+rVV10", "starting_structure": "a calculated one from the Alexandria database"}, "values": {"sites": {"Cs1": {"Vzz_1e21_V_per_m2": -7.24, "asymmetry": 0.22, "isotope": "133Cs", "quadrupole_coupling_size_MHz": 0.601, "highest_NQR_line_MHz": 0.128}, "Cs2": {"Vzz_1e21_V_per_m2": -2.69, "asymmetry": 0.45, "isotope": "133Cs", "quadrupole_coupling_size_MHz": 0.223, "highest_NQR_line_MHz": 0.047}, "Ag": {"Vzz_1e21_V_per_m2": 9.63, "asymmetry": 0.51}, "Ca": {"Vzz_1e21_V_per_m2": 1.42, "asymmetry": 0.72, "isotope": "43Ca", "quadrupole_coupling_size_MHz": 1.4, "highest_NQR_line_MHz": 0.284}, "Br1": {"Vzz_1e21_V_per_m2": 9.73, "asymmetry": 0.29, "Vzz_axis": "along a", "isotope": "79Br", "quadrupole_coupling_size_MHz": 72.6, "highest_NQR_line_MHz": 36.8}, "Br2": {"Vzz_1e21_V_per_m2": -7.98, "asymmetry": 0.73, "Vzz_axis": "at 89° to its shortest bond (to Ca)", "isotope": "79Br", "quadrupole_coupling_size_MHz": 59.6, "highest_NQR_line_MHz": 32.3}, "Br3": {"Vzz_1e21_V_per_m2": -4.33, "asymmetry": 0.67, "Vzz_axis": "at 59° to its shortest bond (to Ca)", "isotope": "79Br", "quadrupole_coupling_size_MHz": 32.3, "highest_NQR_line_MHz": 17.3}, "Br4": {"Vzz_1e21_V_per_m2": 5.59, "asymmetry": 0.64, "Vzz_axis": "towards a neighbouring Ca", "isotope": "79Br", "quadrupole_coupling_size_MHz": 41.8, "highest_NQR_line_MHz": 22.2}, "Br5": {"Vzz_1e21_V_per_m2": 17.2, "asymmetry": 0.16, "Vzz_axis": "towards a neighbouring Ag", "isotope": "79Br", "quadrupole_coupling_size_MHz": 128, "highest_NQR_line_MHz": 64.3}}}, "ground_state": {"method": "r²SCAN+rVV10", "program": "dft", "energy_above_hull_meV_per_atom": 26, "magnetic_order": "none"}, "notes_on_the_results": {"notes": ["By Löwdin's projections, Br1's p orbital along the axis of Vzz holds 1.80 electrons, and the two across it 1.85 each on average; Br2's p orbital along the axis of Vzz holds 1.85 electrons, and the two across it 1.81 each on average; Br5's p orbital along the axis of Vzz holds 1.77 electrons, and the two across it 1.83 each on average. These counts move charge from anions to cations, so they compare only between sites with like neighbours, and to about 0.03 electron. In our tests an imbalance of under 0.2 electron followed the gradient poorly."]}, "run_times": {"this_property": ["r²SCAN+rVV10 single point with electric field gradients (18 atoms, 81 k-points): 40 s on 16 vCPUs (Intel Xeon).", "r²SCAN+rVV10 single point (18 atoms, 81 k-points): 41 s on 16 vCPUs (Intel Xeon).", "Together these used 22 vCPU-minutes."]}}